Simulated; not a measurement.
{"formula": "SrSn5Cl12", "space_group": "C2/m", "property": "Bader charges", "method": {"name": "r²SCAN+rVV10, with Bader's analysis of the density", "program": "our DFT code", "known_error": "In our tests on over 100 crystals, our DFT code's and VASP's mean charges of an element differed by 0.01 e in the median, and by about 0.3 e at most, in perchlorates, where our DFT code's match a calculation with all the electrons."}, "notes": ["A Bader charge is not an oxidation state: in a salt it's usually smaller, and in an alloy it also counts how the atoms share the space.", "Our own script averages the atoms' charges, and gives any maximum of the density on a bond between two like atoms of a non-metal or metalloid to those atoms.", "The values leave out spin–orbit coupling.", "The remaining notes are on the crystal's structure and ground state.", "The gap of a halide in r²SCAN+rVV10 is typically 25 to 35% too narrow, by our tests."], "values": {"mean_charges_e": {"Sr": 1.63, "Sn": 1.35, "Cl": -0.7}, "mean_basin_volumes_Å3": {"Sr": 18.9, "Sn": 23.0, "Cl": 32.5}}, "structure": {"cell": {"a": 7.488, "b": 12.969, "c": 11.174, "beta": 102.92}, "sites": [["Sr", "2a", 0, 0, 0], ["Sn", "2d", 0, 0.5, 0.5], ["Sn", "4g", 0, 0.3333, 0], ["Sn", "4h", 0, 0.1671, 0.5], ["Cl", "4i", 0.1242, 0, 0.3684], ["Cl", "4i", 0.2937, 0, 0.8702], ["Cl", "8j", 0.1229, 0.3326, 0.3707], ["Cl", "8j", 0.2116, 0.1686, 0.1294]], "relaxed_in": "r²SCAN+rVV10", "starting_structure": "a calculated one from the Alexandria database"}, "ground_state": {"method": "r²SCAN+rVV10", "program": "our DFT code", "energy_above_hull_meV_per_atom": 98, "magnetic_order": "none"}, "run_times": {"this_property": ["Our DFT code, r²SCAN+rVV10 single point with Bader charges (18 atoms, 81 k-points): 9 s on 16 vCPUs (AMD EPYC)."]}}